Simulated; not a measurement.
{"formula": "Cs2PaBr5Cl", "space_group": "I4mm", "property": "refractive index and optical absorption", "method": {"name": "r²SCAN+rVV10 by independent particles, moved to HSE06's gap, without excitons, local fields, phonons or spin–orbit coupling", "program": "dft", "known_error": "We have no test on magnets, and in our tests on 54 other crystals with direct gaps over 1.2 eV, it missed the refractive index measured below the gap by 3% on average."}, "notes": ["Spin–orbit coupling, which is left out, splits a partly filled f shell, and may change the gap and this spectrum markedly.", "The onsets share the error of HSE06's gap. We have no test on such magnets, and in our tests on four magnetic dioxides of actinides HSE06 missed the measured gap by 0.3 eV on average.", "Coordinates of k are in the reciprocal axes of the conventional cell.", "The remaining notes are on the crystal's structure and ground state.", "Few compounds of Pa have been made, so a missing competing phase is likelier than usual.", "A partly filled 5f shell has several states in r²SCAN, and a calculation can end in one that is up to 0.1 eV per atom above the lowest, with another gap and another ranking of the magnetic orders.", "r²SCAN puts the filled 5f levels of protactinium too high and the empty ones too low, so the real gap may be much wider than r²SCAN's, as it was by 1.5 to 2 eV in our tests of three dioxides.", "With spin–orbit coupling a gap in r²SCAN+rVV10 is usually too narrow, so it needn't be nearer the real one than the gap without.", "r²SCAN+rVV10 can choose the wrong magnetic order, or give one to a crystal that really has none."], "caution": "Some of these results are doubtful; see the notes after them.", "structure": {"cell": {"a": 7.785, "c": 10.9}, "sites": [["Cs", "4b", 0, 0.5, 0], ["Pa", "2a", 0, 0, 0.2478], ["Br", "2a", 0, 0, 0.5042], ["Br", "8c", 0.2541, 0.2541, 0.2509], ["Cl", "2a", 0, 0, 0.0069]], "relaxed_in": "r²SCAN+rVV10", "starting_structure": "a calculated one from the Alexandria database"}, "values": {"refractive_index_at_long_wavelengths": 1.74, "electronic_permittivity": 3.03, "refractive_index_at_589_nm": 1.77, "refractive_index_at_589_nm_by_polarisation": {"across c": 1.77, "along c": 1.76}, "birefringence_at_long_wavelengths": 0.011, "birefringence_at_589_nm": 0.012, "abbe_number": 41, "onset_of_direct_absorption_at_1_per_μm_eV": 4.44, "onset_above_band_gap_eV": 1.13, "onset_of_direct_absorption_at_10_per_μm_eV": 6.22, "direct_absorption_at_589_nm_per_μm": 0, "efficiency_of_an_ideal_solar_cell_0.5_μm_thick_by_direct_absorption_percent": 0.0}, "ground_state": {"method": "r²SCAN+rVV10", "program": "dft", "energy_above_hull_meV_per_atom": 3, "magnetic_order": "ferromagnetic", "kind_of_order_is_decided_in_this_method": false}, "notes_on_the_results": {"notes": ["Every transition is moved up by 2.08 eV, which makes the least direct gap 3.32 eV, as in HSE06. That is also its band gap, to within 0.02 eV.", "The transition across r²SCAN+rVV10's least direct gap, at the zone-boundary point k = (0.5, 0, 0.5), is forbidden or nearly so: its Kane energy 2|p|²/m is under 0.01 eV. No transition at that point up to 3.0 eV higher has a mean Kane energy of 1 eV.", "Direct absorption that is under 1 per μm, but can still matter in a thick piece, begins at the least direct gap of 3.32 eV.", "Some polarisation reaches 1 per μm at 4.38 eV, and at 4.47 eV all of them do, a spread of 0.09 eV. By axis, it is first reached at 4.47 eV across c and 4.38 eV along c.", "Up to 10 eV, the mean ε₂, smoothed by 0.1 eV, has peaks of 0.25 at 4.7 eV, 1.7 at 6.6 eV and 3.5 at 8.1 eV.", "The shift exceeds the gap that it corrects, so the strength of the absorption near the edge is uncertain. Where that absorption is strong, the index is uncertain too, even at long wavelengths. In a magnet one shift for all transitions is crude, and those within an ion's own shell, which colour many such crystals, are missing. With Pa, spin–orbit coupling could lower the edge by anything from almost nothing to about 1.2 eV, and no value from this spectrum is corrected for that. If p, d or f levels of Pa form a band edge, spin–orbit coupling mixes them, which can brighten a weak or forbidden transition, though not one that parity forbids, and can shrink the spread between polarisations. r²SCAN+rVV10 misplaces the f levels of Pa, so the transitions from or to them are unreliable.", "The remaining notes are on the crystal's structure and ground state.", "The ground state's moments on protactinium are the spins alone, without the orbital moments that spin–orbit coupling brings. The real moments on protactinium, and their order, may be quite different, or they may vanish.", "The magnetic order is undecided, since the lowest states are too close to rank with confidence. The spins lie 7.7 Å or more apart and hardly couple, so they would be paramagnetic at all but the lowest temperatures.", "The gap depends on the order: in r²SCAN+rVV10 and on the same k-points, another state, with opposed spins and no net moment, has a gap that is 0.06 eV wider."]}, "run_times": {"this_property": ["HSE06 single point with band energies, 2 runs (9 atoms, 3×3×3 k-mesh, bands at 5 k-points, spin-polarised): 2.2 to 3.1 min each on 16 vCPUs.", "PBEsol+U single point, 2 runs (9 atoms, 2×2×2 k-mesh, spin-polarised): 14 to 15 s each on 4 vCPUs (Intel Xeon).", "PBEsol+U search for the lowest filling of the orbitals (9 atoms, 2×2×2 k-mesh, spin-polarised, light settings): 9 s on 4 vCPUs (Intel Xeon).", "r²SCAN+rVV10 single point with independent-particle optics, 2 runs (9 atoms, 128 k-points, spin-polarised): 2.6 min (1 k-point for the optics, 28 empty bands) and 22 min (69 empty bands, k·p interpolation between the k-points) on 4 vCPUs (Intel Xeon).", "Together these used 3.1 vCPU-hours."]}}